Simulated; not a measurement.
{"formula": "Ni5Pt2Sb", "space_group": "Fmmm", "property": "Bader charges", "method": {"name": "r²SCAN, with Bader's analysis of the density", "program": "our DFT code", "known_error": "In our tests on over 100 crystals, our DFT code's and VASP's mean charges of an element differed by 0.01 e in the median, and by about 0.3 e at most, in perchlorates, where our DFT code's match a calculation with all the electrons."}, "notes": ["Sites are numbered by element in the order of the structure's list, and are given only where an element's atoms differ by 0.05 e or more.", "A Bader charge is not an oxidation state: in a salt it's usually smaller, and in an alloy it also counts how the atoms share the space.", "Our own script averages the atoms' charges, and gives any maximum of the density on a bond between two like atoms of a non-metal or metalloid to those atoms.", "Electrons between the atoms, as in an electride, count as an atom's unless the density has a maximum there.", "The values leave out spin–orbit coupling.", "The remaining notes are on the crystal's structure and ground state.", "r²SCAN can give a metal moments that are too large, or that the real one lacks, and can choose the wrong order."], "caution": "The crystal's structure or ground state is in some doubt; see the notes after the results.", "structure": {"cell": {"a": 5.296, "b": 7.236, "c": 10.776}, "sites": [["Ni", "4a", 0, 0, 0], ["Ni", "16j", 0.25, 0.25, 0.1219], ["Pt", "8i", 0, 0, 0.2415], ["Sb", "4b", 0, 0, 0.5]], "relaxed_in": "r²SCAN", "starting_structure": "a calculated one from the Alexandria database"}, "values": {"mean_charges_e": {"Ni": 0.14, "Pt": -0.55, "Sb": 0.42}, "charges_of_unlike_sites_e": {"Ni1": 0.07, "Ni2": 0.15}, "mean_basin_volumes_Å3": {"Ni": 10.7, "Pt": 16.8, "Sb": 16.0}}, "ground_state": {"method": "r²SCAN", "program": "our DFT code", "energy_above_hull_meV_per_atom": 79, "magnetic_order": "ferromagnetic", "kind_of_order_is_decided_in_this_method": false}, "notes_on_the_results": {"notes": ["The remaining notes are on the crystal's structure and ground state.", "The magnetic order is undecided, since the lowest states are too close to rank with confidence."]}, "run_times": {"this_property": ["Our DFT code, r²SCAN single point with Bader charges (8 atoms, 1,080 k-points, spin-polarised): 85 s on 16 vCPUs (AMD EPYC)."]}}